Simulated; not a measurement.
{"formula": "HfTi4Se8", "space_group": "R-3m", "property": "magnetic ordering temperature, exchange couplings and magnons", "method": {"name": "r²SCAN linear response, with a classical Monte Carlo", "program": "The DFT code and UppASD 6.0.2"}, "notes": ["The spins are turned slightly, with all the electrons free to relax, and the energy is mapped on E = −Σ J e·e over pairs of unit vectors, so a positive J favours parallel spins.", "The model leaves out anisotropy, which can hold a collinear order against a small gain.", "The Curie–Weiss temperature is much rougher than an ordering temperature, and can have the wrong sign where couplings compete.", "A coupling's neighbours are the number of such pairs that an atom of its first site has, on average.", "An element's sites are numbered as they come in the structure.", "The values leave out spin–orbit coupling.", "The remaining notes are on the crystal's structure and ground state.", "Without a U, r²SCAN can turn an insulating sulfide or selenide with moments into a metal, as r²SCAN did GaV₄S₈ in our tests, though most such metals had no gap in HSE06 either.", "r²SCAN can give a metal moments that are too large, or that the real one lacks, and can choose the wrong order."], "caution": "Some of these results are doubtful; see the notes after them.", "structure": {"cell": {"a": 7.276, "c": 18.519}, "sites": [["Hf", "3a", 0, 0, 0], ["Ti", "3b", 0, 0, 0.5], ["Ti", "9d", 0.5, 0, 0.5], ["Se", "6c", 0, 0, 0.2456], ["Se", "18h", 0.1635, 0.8365, 0.5834]], "relaxed_in": "r²SCAN", "starting_structure": "a calculated one from the Alexandria database"}, "values": {"curie_temperature_K": null, "mean_field_temperature_K": null, "curie_weiss_temperature_K": -90, "model_keeps_the_order": false, "magnon_bandwidth_meV": null, "mean_spins_with_what_they_induce_μB": {"Ti1": 0.59, "Ti2": 0.56}, "chief_couplings": [{"pair": "Ti1–Ti2", "distance_Å": 3.64, "neighbours": 6, "spins": "opposed", "J_meV": -7.33}, {"pair": "Ti1–Ti2", "distance_Å": 6.3, "neighbours": 6, "spins": "opposed", "J_meV": -0.8}, {"pair": "Ti1–Ti2", "distance_Å": 8.31, "neighbours": 12, "spins": "opposed", "J_meV": 0.83}, {"pair": "Ti1–Ti2", "distance_Å": 10.91, "neighbours": 6, "spins": "opposed", "J_meV": 0.99}, {"pair": "Ti2–Ti2", "distance_Å": 3.64, "neighbours": 4, "spins": "parallel", "J_meV": 0.85}, {"pair": "Ti2–Ti2", "distance_Å": 7.28, "neighbours": 2, "spins": "parallel", "J_meV": -1.82}, {"pair": "Ti2–Ti2", "distance_Å": 7.28, "neighbours": 4, "spins": "parallel", "J_meV": 0.34}, {"pair": "Ti1–Ti1", "distance_Å": 7.28, "neighbours": 6, "spins": "parallel", "J_meV": -4.25}]}, "ground_state": {"method": "r²SCAN", "program": "dft", "energy_above_hull_meV_per_atom": 47, "magnetic_order": "ferrimagnetic"}, "notes_on_the_results": {"notes": ["In this calculation it is a metal.", "All of one atom's couplings add up to: Ti1 +24.4, Ti2 +20.4 meV. In such a sum each counts as positive where it favours this order. The model fades them out between 12 and 24 Å, and each sum is of the faded ones, though the chief couplings are given whole. Couplings that aren't listed change these sums markedly. In the model, parallel spins lie 22 meV per spin above this order, with the structure held.", "Cooled in UppASD, the model ends in a spiral or canted state, 1.0 meV per spin below this order. That gain is 8.6% of the cooled state's energy. In that state the Ti1–Ti2 pairs at 3.64 Å that are opposed in this order have a mean cosine of −0.63, and the Ti1–Ti1 pairs at 7.28 Å that are parallel in this order have a mean cosine of +0.01.", "In a classical Monte Carlo (UppASD) the cooled state orders at 53 K, against 101 K in mean field. Since that state isn't the collinear order that was calculated, neither of its temperatures is given as a value. Couplings from small turns may not hold so far from the calculated order, so they suggest only that turning some spins would lower it. Moments this small change their size as they turn, which the model leaves out, so the temperatures may be wrong by a factor of two or more. In a ferrimagnet the Curie–Weiss temperature describes only the susceptibility far above the transition, and says little about the transition itself.", "The response is on a k-mesh of 343 points, with a smearing of 0.1 eV.", "A metal's distant couplings converge slowly. In our test on 142 metals of up to 16 atoms, by the force theorem, a k-mesh 1.5 times as fine, with the couplings faded out by 36 Å, changed the mean-field temperature by a median 1%. It changed those stiffnesses and magnon speeds that we would give as values by a median 3%, and one in ten by over 14%, and it reversed the order's stability against small turns in 9 of the metals."]}, "run_times": {"this_property": ["r²SCAN single point (13 atoms, 4×4×4 k-mesh, spin-polarised, light settings): 27 s on 4 vCPUs (Intel Xeon).", "r²SCAN single point with exchange couplings (13 atoms, 7×7×7 k-mesh, spin-polarised): 7.0 min on 16 vCPUs (Intel Xeon).", "UppASD, classical Heisenberg Monte Carlo temperature scan with the model's ground state (4 spins and 1,600 couplings per cell, supercells of some thousands of spins): 8.3 min on 2 vCPUs (AMD EPYC).", "Together these used 2.2 vCPU-hours."]}}